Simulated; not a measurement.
{"property": "hyperfine couplings of a paramagnetic defect, as ESR and ENDOR would see them", "host": "diamond", "formula": "C", "defect": "O on a site of C next to a vacancy of C", "symbol": "O_C–v_C", "charge": 0, "spin_S": "1", "method": "Every coupling is calculated by DFT, and not measured, in the plane-wave PAW program VASP 6.6.1 (a patched build), with the tensors as in Szász, Hornos, Marsman and Gali (Phys. Rev. B 88, 075202). Each is under its method's name: the screened hybrid HSE06; DD-PBE0, an unscreened hybrid with a share of 1/ε∞ = 0.173 of exact exchange (with ε∞ from r²SCAN in our DFT code); the meta-GGA r²SCAN; or the GGA PBEsol. With less exact exchange a trapped carrier tends to spread further. The cell has 216 sites, on r²SCAN's lattice from our DFT code, with the Γ point alone, a cutoff of 400 eV and the PAW files C and O. The starting structure and the spin came from an earlier search over sites, shapes and spins, in r²SCAN and HSE06 in our DFT code. HSE06 relaxed it at that spin, aiming at forces under 0.05 eV/Å. Each method was then made self-consistent at that one structure and spin, from HSE06's orbitals. The contact term includes VASP's perturbative term for the core's polarisation at C and O, which VASP finds with a GGA's potential in every method. The calculation is scalar-relativistic, with no spin–orbit coupling, and so has no g shift and no orbital term. It has no vibrations either. Nuclear spins, moments and abundances are from EasySpin's table, after Stone (IAEA INDC(NDS)-0658 and 0650).", "lab_check": "For nuclei other than transition-metal guests' own, the method passed its check against 73 measured couplings of 45 centres: HSE06's median error in a coupling's size was 7%, with 65 within 30%. DD-PBE0's was 7%, r²SCAN's 10% and PBEsol's 19%. HSE06's median error in 16 measured quadrupole couplings' sizes was 8%, and 58 of 71 centres had the point group of their source's model. Signs weren't checked, and many of the measured values were read from abstracts or from others' tables. Another 8 measured centres have no finished calculation.", "known_error": "In tests in HSE06 on a few centres, the largest coupling of the atom with the most spin changed by up to 7% in a cell twice as large (5 centres, in SiC, AlN, Si₃N₄ and HfO₂), by up to 3% with a higher cutoff and finer grids (9 centres), and by under 1% when relaxed further (10). In the first two of those tests, weaker couplings changed by up to 11% and 6%. All of those were at the Γ point. For five more centres in smaller cells of InGaZnO₄, In₂O₃ and ZnO, three of them at a mean-value point, the higher cutoff and finer grids changed none by over 4%. In narrower gaps the spin reaches further, and the errors are larger: for Se⁺ in Si, in PBEsol, 512 sites on a mesh changed the nearest Si's coupling by about 20%, and a weaker one by over a factor of two. Each PAW file was tested on a few small radicals or free ions, against all-electron X2C in PySCF in the same functional, with the coupling's operator by our own code. Each isotope below has VASP's error in a for the worst test with s-like spin, and for the worst with pure p or d spin, whose a comes from polarisation alone, where there was such a test. Those errors are percentages of the all-electron HSE06 value, and a positive one lies on the side away from zero. With p or d spin, much of r²SCAN's and PBEsol's difference from HSE06 in a is this error in the core's treatment, so b and the atoms' spins compare the functionals more fairly. The field gradients weren't tested in that way. Quadrupole couplings of B, Zn, Ga, Ge and In may be somewhat off. Searching 61 defects again, with three times the random moves, found a lower state at 7 of their 183 stable charges (4%).", "definitions": "Couplings are for H = S·A·I, with the state's whole spin S, and include the sign of the isotope's magnetic moment. The isotropic part a is the contact term. The axial part b is half of the dipolar principal value of largest size, so an axial tensor has a + 2b along its axis and a − b across it. At g = 2, 28.0 MHz splits a line by 1 mT. Vzz is the electric field gradient's principal value of largest size, and η is |Vxx − Vyy|/|Vzz|. In the methods other than HSE06, b and Vzz are from the principal values whose axes lie nearest to HSE06's. An atom's spin is the net spin, in electrons, of all the space that is nearer to it than to any other atom, so a vacancy's is shared among its neighbours. The parts by angular momentum are those within its PAW sphere, which misses much of a diffuse orbital and can take in some of a neighbour's. Places are in Å from the defect's middle. They and the axes are in the Cartesian frame of the primitive cell below. A small v is a vacancy.", "structure_in_HSE06": {"in_words": "One O lies on a 4-fold site of C, with 3 C at 1.53 Å. A 4-fold site of C is empty, 1.70 Å from the O.", "atoms_as_element_x_y_z_spin": ["O -0.49 0.49 -0.49 0.01", "C -1.32 -0.49 -1.32 0.00", "C 0.49 1.32 -1.32 0.00", "C -1.32 1.32 0.49 0.00", "C 1.44 -1.44 -0.44 0.52", "C 1.44 0.44 1.44 0.52", "C -0.44 -1.44 1.44 0.52"]}, "spin_on_all_atoms_by_element": {"HSE06": {"C": 1.99, "O": 0.01}, "DD-PBE0": {"C": 1.99, "O": 0.01}, "r²SCAN": {"C": 1.99, "O": 0.01}, "PBEsol": {"C": 1.99, "O": 0.01}}, "isotopes": {"¹⁷O": {"I": "5/2", "γ/2π_MHz/T": -5.774, "Q_barn": -0.0256, "natural_abundance_percent": 0.038, "tests_on_radicals": {"with s-like spin": {"all_electron_a_in_HSE06_MHz": -275, "VASP's_error_percent": {"HSE06": 3, "r²SCAN": 15, "PBEsol": 6}}, "with pure p spin": {"all_electron_a_in_HSE06_MHz": -58.8, "VASP's_error_percent": {"HSE06": 5, "r²SCAN": 69, "PBEsol": 19}}, "VASP's_error_in_b_in_HSE06_percent": 2}}, "¹³C": {"I": "1/2", "γ/2π_MHz/T": 10.708, "natural_abundance_percent": 1.07, "tests_on_radicals": {"with s-like spin": {"all_electron_a_in_HSE06_MHz": 288, "VASP's_error_percent": {"HSE06": 1, "r²SCAN": 9, "PBEsol": 5}}, "with pure p spin": {"all_electron_a_in_HSE06_MHz": 83.2, "VASP's_error_percent": {"HSE06": 5, "r²SCAN": 40, "PBEsol": 19}}, "VASP's_error_in_b_in_HSE06_percent": 3}}}, "about_the_shells": "No symmetry was imposed on the runs. The approximate point group has those of the crystal's operations that keep the nearby atoms within 0.07 Å (0.2 Å in a flexible network, if its bonds match), and the main spins and their couplings within 15%, in HSE06 or on a mesh if one was run. Spins and tensors are averaged over it, since the supercell and its k-point often have less symmetry than the defect. Where they split like nuclei by more than that, the group found is too low. A shell is the nuclei of one element that lie about as far from the defect's middle and whose principal values match within about 5% of the largest, by symmetry or by chance. Its values are their mean, and its place, neighbours and axis are those of one of them. Only the defect's own atoms, those with the most spin and the most strongly coupled are given, and none that lies nearly as close to the defect's image in the next cell. The values are for one frozen structure, whose spin can be gathered on fewer atoms than ESR finds. A real centre that hops or tunnels between like distortions shows their average, and one on another of the host's sites may differ.", "approximate_point_group": "C3v", "shells": [{"nucleus": "¹⁷O", "count": 1, "role": "the defect's own", "place_Å": "-0.49 0.49 -0.49", "from_the_nearest_atom_with_the_most_spin_Å": 2.73, "neighbours": "3 C at 1.53 Å", "spin_on_each_atom": {"HSE06": 0.011, "DD-PBE0": 0.011, "r²SCAN": 0.01, "PBEsol": 0.014}, "spin_in_its_sphere_in_HSE06": {"s": -0.003, "p": 0.003}, "isotropic_a_MHz": {"HSE06": 16.5, "DD-PBE0": 16.0, "r²SCAN": 18.0, "PBEsol": 13.6}, "core's_part_of_a_in_HSE06_MHz": 0.7, "axial_b_MHz": {"HSE06": -0.37, "DD-PBE0": -0.38, "r²SCAN": -0.4, "PBEsol": -0.31}, "principal_values_in_HSE06_MHz": [16.9, 16.9, 15.8], "axis_of_b_in_HSE06": "0.58 -0.58 0.58", "quadrupole_coupling_eQVzz/h_MHz": {"HSE06": 13.3, "DD-PBE0": 13.2, "r²SCAN": 13.1, "PBEsol": 12.7}, "η_in_HSE06": 0.0}, {"nucleus": "¹³C", "count": 3, "role": "the one with the most spin in HSE06", "place_Å": "1.44 -1.44 -0.44", "neighbours": "3 C at 1.49 to 1.50 Å", "spin_on_each_atom": {"HSE06": 0.523, "DD-PBE0": 0.515, "r²SCAN": 0.522, "PBEsol": 0.486}, "spin_in_its_sphere_in_HSE06": {"s": 0.046, "p": 0.307}, "isotropic_a_MHz": {"HSE06": 135, "DD-PBE0": 129, "r²SCAN": 147, "PBEsol": 113}, "core's_part_of_a_in_HSE06_MHz": -30.8, "axial_b_MHz": {"HSE06": 27.8, "DD-PBE0": 27.4, "r²SCAN": 28.7, "PBEsol": 25.4}, "principal_values_in_HSE06_MHz": [190, 107, 107], "axis_of_b_in_HSE06": "-0.57 0.57 0.59"}, {"nucleus": "¹³C", "count": 6, "place_Å": "1.38 -3.16 -2.18", "from_the_nearest_atom_with_the_most_spin_Å": 2.45, "neighbours": "4 C at 1.54 to 1.55 Å", "spin_on_each_atom": {"HSE06": 0.03, "DD-PBE0": 0.03, "r²SCAN": 0.031, "PBEsol": 0.03}, "spin_in_its_sphere_in_HSE06": {"s": 0.004, "p": 0.018}, "isotropic_a_MHz": {"HSE06": 14.1, "DD-PBE0": 14.0, "r²SCAN": 15.6, "PBEsol": 13.7}, "core's_part_of_a_in_HSE06_MHz": -1.75, "axial_b_MHz": {"HSE06": 1.95, "DD-PBE0": 1.95, "r²SCAN": 2.04, "PBEsol": 1.93}, "principal_values_in_HSE06_MHz": [18.0, 12.2, 12.2], "axis_of_b_in_HSE06": "-0.52 0.60 0.61"}, {"nucleus": "¹³C", "count": 3, "place_Å": "3.17 -3.17 -0.39", "from_the_nearest_atom_with_the_most_spin_Å": 2.44, "neighbours": "4 C at 1.53 to 1.55 Å", "spin_on_each_atom": {"HSE06": 0.027, "DD-PBE0": 0.027, "r²SCAN": 0.029, "PBEsol": 0.028}, "spin_in_its_sphere_in_HSE06": {"s": 0.004, "p": 0.017}, "isotropic_a_MHz": {"HSE06": 13.4, "DD-PBE0": 13.3, "r²SCAN": 14.9, "PBEsol": 13.1}, "core's_part_of_a_in_HSE06_MHz": -1.63, "axial_b_MHz": {"HSE06": 1.8, "DD-PBE0": 1.81, "r²SCAN": 1.89, "PBEsol": 1.81}, "principal_values_in_HSE06_MHz": [17.0, 11.7, 11.5], "axis_of_b_in_HSE06": "-0.59 0.59 0.55"}, {"nucleus": "¹³C", "count": 3, "place_Å": "2.27 -2.27 0.49", "from_the_nearest_atom_with_the_most_spin_Å": 1.49, "neighbours": "4 C at 1.49 to 1.55 Å", "spin_on_each_atom": {"HSE06": -0.007, "DD-PBE0": -0.006, "r²SCAN": -0.01, "PBEsol": 0.0}, "spin_in_its_sphere_in_HSE06": {"s": -0.003, "p": -0.013}, "isotropic_a_MHz": {"HSE06": -10.0, "DD-PBE0": -9.23, "r²SCAN": -10.5, "PBEsol": -7.47}, "core's_part_of_a_in_HSE06_MHz": 1.24, "axial_b_MHz": {"HSE06": 0.63, "DD-PBE0": 0.65, "r²SCAN": 0.65, "PBEsol": 0.69}, "principal_values_in_HSE06_MHz": [-10.8, -10.6, -8.76], "axis_of_b_in_HSE06": "0.70 -0.70 0.09"}, {"nucleus": "¹³C", "count": 6, "place_Å": "0.50 1.27 2.26", "from_the_nearest_atom_with_the_most_spin_Å": 1.5, "neighbours": "4 C at 1.50 to 1.56 Å", "spin_on_each_atom": {"HSE06": 0.004, "DD-PBE0": 0.005, "r²SCAN": 0.002, "PBEsol": 0.01}, "spin_in_its_sphere_in_HSE06": {"s": -0.002, "p": -0.007}, "isotropic_a_MHz": {"HSE06": -6.88, "DD-PBE0": -6.26, "r²SCAN": -7.01, "PBEsol": -4.94}, "core's_part_of_a_in_HSE06_MHz": 0.66, "axial_b_MHz": {"HSE06": 1.1, "DD-PBE0": 1.12, "r²SCAN": 1.14, "PBEsol": 1.13}, "principal_values_in_HSE06_MHz": [-8.17, -7.79, -4.68], "axis_of_b_in_HSE06": "-0.44 0.66 0.60"}], "zero_field_splitting": {"about": "It's for H = D(Sz² − S(S+1)/3) + E(Sx² − Sy²), and has only the electrons' magnetic dipole interaction, in one spin-polarised determinant. That leaves out spin–orbit coupling, which matters beside heavier atoms, or where two spins share one atom or a diatomic. It isn't corrected for spin contamination, which can change it by tens of per cent. A D or an E under about 150 MHz can be wholly the supercell's, and where E is near D/3, D's sign means little. Unless symmetry makes it zero, a small E beside a large D is rough, and is given only as a bound. It missed its check against 8 measured centres in diamond, SiC and h-BN: HSE06's median error in D's size was 42%, with 6 too large, and PBEsol's was 23%.", "D_MHz": {"HSE06": 3465, "DD-PBE0": 3384, "r²SCAN": 3396, "PBEsol": 3201}, "size_of_E_MHz": {"HSE06": 0, "DD-PBE0": 0, "r²SCAN": 0, "PBEsol": 0}, "axis_in_HSE06": "0.58 -0.58 0.58"}, "agreement_between_methods": {"about": "Each is against HSE06. The overlap is 1 − Σ|s − s′|/Σ(|s| + |s′|) over all atoms, and is 1 where their spins are the same. The counts and the mean are over the shells above that have a principal value of 5 MHz or more in HSE06, and the mean is of the changes' sizes, in the principal value whose axis lies nearest to that of HSE06's largest.", "DD-PBE0": {"overlap_of_the_atoms'_spins": 0.99, "shells_with_the_same_sign_of_a": "6 of 6", "same_strongest_shell": true, "mean_change_in_the_largest_principal_value_percent": 4}, "r²SCAN": {"overlap_of_the_atoms'_spins": 0.98, "shells_with_the_same_sign_of_a": "6 of 6", "same_strongest_shell": true, "mean_change_in_the_largest_principal_value_percent": 7}, "PBEsol": {"overlap_of_the_atoms'_spins": 0.95, "shells_with_the_same_sign_of_a": "6 of 6", "same_strongest_shell": true, "mean_change_in_the_largest_principal_value_percent": 13}}, "host_crystal": {"space_group": "Fd-3m", "primitive_cell_Å": ["0.0000 1.7799 -1.7799", "-1.7799 -1.7799 0.0000", "0.0000 1.7799 1.7799"], "supercell_matrix": [[-3, 0, 3], [-3, 0, -3], [-3, -6, -3]], "nearest_image_Å": 10.7}, "run_times": ["a rough start in PBEsol or PBEsol+U, an HSE06 relaxation, and the couplings in HSE06 and then in the three other methods, in VASP (215 atoms): 2,078 s on 16 vCPUs (AMD EPYC)."]}